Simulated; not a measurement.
{"formula": "Zn2P2S6", "space_group": "C2/m", "property": "the gap in a hybrid that is tuned to an exact condition in this crystal", "method": {"name": "an optimally tuned hybrid, starting from the crystal as relaxed in r²SCAN+rVV10", "program": "Our DFT code; Quantum ESPRESSO 7.5 and the patched development version 8.0dev_s227 for the tuning; Wannier90 4.0.3", "run_in": "an optimally tuned hybrid with spin–orbit coupling", "in_general": "It is a PBE-based variant of Wing et al.'s hybrid (arXiv:2012.03278). Exact exchange has a share 1/ε∞ at long range. At short range it is tuned until removing an electron from a valence Wannier function costs its level's depth. Elements beyond Ni bring spin–orbit coupling. On 16 simple solids' measured cells, ours missed measured gaps by 0.13 eV on average, 0.4 at worst, allowing for omitted zero-point motion. Quantum ESPRESSO gives the energies, Wannier90 the function, pydefect the images' term and our DFT code the bands. Our own scripts find the share and the function's level and spread, and take spin–orbit coupling and off-mesh edges from a simpler hybrid.", "caveats": ["With r²SCAN's permittivity in place of a hybrid's, this version's gaps lay 0.1 eV under the published method's on average in 16 solids, and 0.3 eV under at most."]}, "notes": ["The crystal as relaxed in r²SCAN+rVV10 was calculated, with no atom moved, in a hybrid based on PBE whose share of exact exchange changes smoothly with the distance between electrons, from one value to another, and is half-way at 1.3 Å. That distance, set by a range parameter of 0.2 per bohr, is held fixed. Quantum ESPRESSO and Wannier90 tuned the share, and our DFT code gave the bands.", "Its formula, as written here, counts as 2 formula units."], "caution": "Some of these results are doubtful; see the notes after them.", "values": {"band_gap_by_the_optimally_tuned_hybrid_in_eV": 3.62, "excess_of_the_least_direct_gap_over_the_band_gap_by_the_optimally_tuned_hybrid_in_eV": 0.39, "tuned_share_of_exact_exchange_at_short_range_in_%": 28.2, "spread_of_the_Wannier_function_that_it's_tuned_on_in_Å²": 2.11}, "structure": {"cell": {"a": 5.946, "b": 10.297, "c": 6.758, "beta": 106.93}, "sites": [["Zn", "4g", 0, 0.1674, 0], ["P", "4i", 0.4434, 0, 0.8303], ["S", "4i", 0.2505, 0, 0.2462], ["S", "8j", 0.2474, 0.3345, 0.2474]], "relaxed_in": "r²SCAN+rVV10", "starting_structure": "a calculated one from the Materials Project"}, "notes_on_the_results": {"notes": ["At long range the share is 16.6%, the inverse of the electronic permittivity, which by perturbation theory in r²SCAN is 6.04, the mean of the principal values 4.30, 6.91 and 6.92. One share is a rough description of screening that differs so much by direction.", "The share at short range was tuned on a Wannier function of the topmost isolated valence bands (13.5 per formula unit). Of the functions nearest to S, which make up 95% of the levels near the valence top, it had the highest mean level in a first trial. Its centre is at S, and its spread is 2.11 Å².", "In exact theory, taking an electron out of the highest filled level costs just that level's depth. A solid's bands are too spread out to show whether a hybrid obeys this, so it is asked of the function. In a cell of 40 atoms, with 0.38 eV added for the hole's periodic images, taking the electron out cost 0.02 eV more than the depth at a share of 27%, and 0.06 eV less than the depth at a share of 31%. A straight line through those gives the tuned share, 28.2%. An error of a tenth in the images' term would move that by 1.8 points.", "Band gap in the tuned hybrid, with spin–orbit coupling: 3.62 eV, indirect, from a point near k = (0.33, 1, −0.4) to Γ. The least direct gap is 4.00 eV, at a point near k = (0.27, 1, −0.32). Without the coupling the band gap is the same. Here k is in the reciprocal axes of the conventional cell."]}, "run_times": {"this_calculation": ["Our DFT code, r²SCAN DFPT permittivity and Born charges with their ground state (10 atoms, 84 k-points, further k-points of its own for the field's response): 21 s on 16 vCPUs (AMD EPYC).", "pydefect, image-charge correction: 2 s on 4 vCPUs (AMD EPYC).", "Our DFT code, PBE-based global hybrid single point with band energies (10 atoms, 48 k-points, bands at 8 k-points): 1.8 min on 16 vCPUs (Intel Xeon).", "Our DFT code, range-separated hybrid single point (10 atoms, 48 k-points): 38 s on 16 vCPUs (Intel Xeon).", "Our DFT code, r²SCAN+SOC single point with band energies (10 atoms, 32 k-points, with a search for the band edges over many further k-points): 14 s on 16 vCPUs (Intel Xeon).", "Our DFT code, PBE-based global hybrid+SOC single point with band energies (10 atoms, 48 k-points, bands at 2 k-points): 7.9 min on 16 vCPUs (Intel Xeon)."]}}